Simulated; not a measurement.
{"formula": "Ba2Ag3Zn4Al", "space_group": "P-4m2", "property": "plasma frequency and Fermi velocity", "method": {"name": "r²SCAN", "program": "The DFT code and BoltzTraP2 26.3.1", "known_error": "In our tests on 28 metals, its plasma frequencies missed the measured ones by 13% in the median and were mostly too high, most of all in the magnets Fe and FeSn, at 1.7 and 2.6 times the measured."}, "notes": ["BoltzTraP2 interpolated the bands from 594 irreducible k-points. The sums over the Fermi surface are at 300 K, without spin–orbit coupling. The plasma frequency is Drude's, unscreened. All electrons are taken to have one mean free path λ, which isn't calculated. Correlations that make electrons heavier are left out."], "values": {"plasma_frequency_eV": 3.96, "rms_fermi_velocity_1e5_m_per_s": 5.04, "resistivity_times_mean_free_path_1e-16_ohm_m2": 18.0, "lowest_plasma_frequency_eV": 3.12, "highest_plasma_frequency_eV": 4.31, "resistivity_times_mean_free_path_along_best_axis_1e-16_ohm_m2": 15.0, "resistivity_times_mean_free_path_along_worst_axis_1e-16_ohm_m2": 30.3}, "structure": {"cell": {"a": 4.57, "c": 11.056}, "sites": [["Ba", "2g", 0, 0.5, 0.2506], ["Ag", "1a", 0, 0, 0], ["Ag", "2g", 0, 0.5, 0.6266], ["Zn", "1c", 0.5, 0.5, 0.5], ["Zn", "1d", 0, 0, 0.5], ["Zn", "2g", 0, 0.5, 0.877], ["Al", "1b", 0.5, 0.5, 0]], "relaxed_in": "r²SCAN", "starting_structure": "a calculated one from the Alexandria database"}, "ground_state": {"method": "r²SCAN", "program": "dft", "energy_above_hull_meV_per_atom": 75, "magnetic_order": "none"}, "notes_on_the_results": {"notes": ["The plasma frequency is 4.31 eV in the ab plane and 3.12 along c, with a root mean square of 3.96. On their own k-mesh, these sums have 0.54 states per eV and atom at the Fermi level.", "The resistivity times λ is 15.0 × 10⁻¹⁶ Ω m² in the ab plane and 30.3 along c, with a harmonic mean of 18.0."]}, "run_times": {"this_property": ["r²SCAN single point with band energies (10 atoms, 196 k-points, bands at 40 k-points): 16 s on 4 vCPUs (AMD EPYC).", "r²SCAN single point with band energies, 6 runs (10 atoms, 196 k-points): from 11 s (bands at 98 k-points) to 34 s (bands at 320 k-points) on 16 vCPUs (AMD EPYC), summing to 2.5 min.", "BoltzTraP2, band interpolation and Boltzmann transport, 4 runs (10 atoms, 8 bands): from 4 s (40 irreducible k-points) to 10 s (594 irreducible k-points) on 4 vCPUs (AMD EPYC), summing to 25 s.", "Together these used 42 vCPU-minutes."]}}